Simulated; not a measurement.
{"formula": "Sr2MgWO6", "space_group": "I4/m", "property": "band gap", "method": {"name": "HSE06, without phonons or spin–orbit coupling, but for the values that name the coupling", "program": "dft", "known_error": "In our tests on 35 oxides of early transition metals to which it gave over 4 eV, HSE06's gap was always wider than the measured one, mostly an edge of absorption, by 1.0 eV on average."}, "notes": ["HSE06's band edges were sought on its k-mesh, at points where the ground state's bands lie at or near their edges, and where its own levels pointed to a narrower gap. So a place that symmetry doesn't fix is usually taken from those bands, and is only rough.", "The change that spin–orbit coupling makes to the gap is from HSE06 made self-consistent with it.", "Coordinates of k are in the reciprocal axes of the conventional cell."], "structure": {"cell": {"a": 5.57, "c": 7.971}, "sites": [["Sr", "4d", 0, 0.5, 0.25], ["Mg", "2a", 0, 0, 0], ["W", "2b", 0, 0, 0.5], ["O", "4e", 0, 0, 0.259], ["O", "8h", 0.2237, 0.2946, 0]], "relaxed_in": "r²SCAN", "starting_structure": "a calculated one from the Materials Project"}, "values": {"band_gap_eV": 4.48, "gap_type": "indirect, but nearly direct", "valence_top_at": "near k = (0.17, 0.17, 0)", "conduction_bottom_at": "zone-boundary point k = (0.5, 0.5, 0)", "least_direct_gap_eV": 4.5, "least_direct_gap_at": "zone-boundary point k = (0.5, 0.5, 0)", "band_gap_with_spin_orbit_eV": 4.47, "least_direct_gap_with_spin_orbit_eV": 4.48}, "measured": ["The measured optical gap is 3.6 eV, at room temperature, from the onset of optical absorption, taken here to be of the form with space group I4/m (quoted by Berger and Neaton, Physical Review B, 2012).", "A measured optical gap includes the effect of vibrations, which usually narrow it, by as much as 1 eV in the widest gaps. The exciton's binding lowers it too, and only some calculations include that. It can lie above a calculated one where the gap is indirect or forbidden, or where it is read from a Tauc plot, which depends on the kind of transition that is assumed.", "Measured: band gap 3.6 eV (powder, diffuse reflectance).", "Measured: optical gap 3.6 eV (onset of absorption, approximate)."], "ground_state": {"method": "r²SCAN", "program": "dft", "energy_above_hull_meV_per_atom": 0, "band_gap_eV": 3.45, "band_gap_with_spin_orbit_eV": 3.43, "magnetic_order": "none"}, "run_times": {"this_property": ["HSE06 single point with band energies, 2 runs (10 atoms): 7 s (3×3×3 k-mesh, bands at 2 k-points) and 15 s (4×4×4 k-mesh, bands at 5 k-points) on 16 vCPUs (AMD EPYC).", "HSE06+SOC single point with band energies (10 atoms, 3×3×3 k-mesh, bands at 2 k-points): 26 s on 16 vCPUs (AMD EPYC).", "Together these used 13 vCPU-minutes."]}}